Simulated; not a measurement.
{"formula": "ZnBr2", "space_group": "I4_1/acd", "property": "relaxed structure and ground state", "method": {"name": "revPBE+D3", "program": "dft", "in_general": "The crystal is relaxed with density functional theory in a plane-wave PAW code, using revPBE+D3, with spin. That is revPBE, a GGA functional, with the D3(BJ) correction for dispersion forces. DFT starts from a learned potential's guess (PET-MAD or PET-OMat) where that lies near the starting structure, and from the starting structure too where the guess goes far. A few collinear magnetic orders are tried wherever a moment survives, and the relaxation keeps the starting symmetry unless such an order lowers it. All this is at 0 K, for perfectly ordered crystals, without zero-point energy, spin–orbit coupling or a Hubbard U."}, "structure": {"origin_choice": 2, "cell": {"a": 11.099, "c": 21.96}, "sites": [["Zn", "32g", 0.1197, 0.1246, 0.3128], ["Br", "16d", 0, 0.25, 0.0046], ["Br", "16e", 0.2515, 0, 0.25], ["Br", "32g", 0.0039, -0.006, 0.8756]], "relaxed_in": "revPBE+D3", "starting_structure": "a measured one from the Crystallography Open Database", "before_relaxation": {"space_group": "I4_1/acd", "origin_choice": 2, "cell": {"a": 11.389, "c": 21.773}, "sites": [["Zn", "32g", 0.1112, 0.1243, 0.3123], ["Br", "16d", 0, 0.25, 0.0043], ["Br", "16e", 0.2366, 0, 0.25], ["Br", "32g", 0.0135, 0.0028, 0.8754]]}}, "values": {"volume_Å3_per_atom": 28.18, "density_g_per_cm3": 4.42, "formation_energy_eV_per_atom": -0.818, "band_gap_eV": 3.19, "least_direct_gap_eV": 3.19, "magnetic_order": "none"}, "measured": ["Measured at an unlisted temperature: a = 11.389 Å and c = 21.773 Å (Zeitschrift für Kristallographie 166, 189, 1984; COD 8104393). The relaxed volume is 4.2% smaller. In the measured cell, the relaxed fractional coordinates put every atom within 0.17 Å of its measured place."], "notes_on_the_results": {"notes": ["Relaxed ZnBr₂: space group I4_1/acd, 48 atoms in the primitive cell, 28.18 Å³ per atom, 4.42 g/cm³", "Neighbours: Zn has 4 Br (2 at 2.43 and 2 at 2.44 Å) [ZnBr₄ tetrahedron, angles 105 to 112°]. Br1 has 2 Zn at 2.43 Å (105° apart). Br2 has 2 Zn at 2.44 Å (106° apart). Br3 has 2 Zn at 2.43 and 2.44 Å (105° apart). The shortest Zn–Zn distance is 3.85 Å.", "DFT ends in this structure both from the starting structure and from a learned potential's guess.", "Formation energy: −0.818 eV per atom, from hcp Zn (space group P6_3/mmc) and solid Br₂ (space group Cmce).", "Magnetism: no moments survive from a start with parallel spins.", "Band gap (revPBE+D3): 3.19 eV, direct, at Γ."]}, "run_times": {"this_calculation": ["The learned potential PET-MAD, first guess at the structure, which DFT may not use (48 atoms): 23 s on 4 vCPUs (AMD EPYC).", "revPBE+D3 single point, 2 runs (48 atoms, 2×2×2 k-mesh, spin-polarised): 96 s to 1.7 min each on 4 vCPUs (Intel Xeon).", "revPBE+D3 single point (48 atoms, 32 k-points): 15 s on 16 vCPUs (AMD EPYC).", "revPBE+D3 relaxation, 3 runs (48 atoms): from 14 s (2×2×2 k-mesh, 5 steps) to 17 s (9 k-points, 5 steps) on 16 vCPUs, summing to 45 s.", "revPBE+D3 single point with band energies (48 atoms, 2×2×2 k-mesh, bands at 31 k-points): 28 s on 16 vCPUs (AMD EPYC).", "revPBE+D3 single point with band energies (48 atoms, 2×2×2 k-mesh, bands at 3 k-points): 35 s on 4 vCPUs (Intel Xeon).", "s-dftd3, D3 dispersion energies at several volumes (48 atoms): 1 s on 4 vCPUs (AMD EPYC).", "Together these used 41 vCPU-minutes."]}}